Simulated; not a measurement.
{"material": "amorphous Si₅₀La₂₅Zr₂₅ oxide", "nominal_atomic_percent": {"La": 8.7, "O": 65.22, "Si": 17.39, "Zr": 8.7}, "how_its_cells_were_made": "The learned potential PET-MAD-S 1.6 cooled 6 melts of about 100 atoms (starting temperature 3800 to 4100 K) at 83 to 91 K/ps, with its pressure corrected to DFT's, to 45% of their starting temperature, and then to 300 K in a few ps. VASP, in r²SCAN+rVV10 without spin, then relaxed each glass's atoms and volume at 0 K. Springs kept the hot anions from pairing. So fast a quench leaves more disorder than a real glass has, and the composition may really crystallise or unmix.", "cell": "Number 4 of 6. One cell's values scatter about the glass's.", "atoms_in_the_cell": {"La": 8, "O": 64, "Si": 17, "Zr": 9}, "structure": {"method": "A learned potential's quench, last relaxed in r²SCAN+rVV10 by our DFT code.", "cubic_cell_side_angstrom": 11.019, "positions_angstrom": {"La": [[4.14, 10.45, 10.66], [10.75, 3.33, 0.43], [10.34, 6.31, 6.34], [6.11, 0.49, 4.9], [4.77, 6.74, 9.28], [11.0, 10.97, 2.21], [6.92, 4.65, 6.02], [7.97, 5.49, 1.83]], "O": [[6.48, 10.18, 10.3], [5.05, 5.18, 2.7], [1.07, 6.58, 8.91], [2.2, 4.12, 1.17], [7.31, 6.15, 4.17], [0.5, 5.86, 0.42], [8.54, 9.98, 0.86], [8.54, 0.29, 9.38], [9.89, 1.09, 0.52], [6.21, 6.34, 0.43], [1.74, 3.03, 5.03], [7.18, 8.1, 9.05], [4.9, 0.17, 8.53], [8.19, 3.44, 8.19], [8.8, 9.1, 7.09], [6.68, 7.9, 2.39], [0.94, 8.59, 0.9], [1.27, 3.97, 9.33], [10.39, 0.04, 7.17], [2.92, 7.68, 5.77], [1.06, 8.88, 3.52], [3.42, 5.2, 8.53], [4.96, 7.4, 4.19], [4.04, 2.68, 2.9], [2.82, 10.41, 6.88], [5.29, 10.6, 2.82], [7.99, 6.6, 6.82], [3.21, 10.53, 4.39], [9.17, 10.49, 4.93], [8.62, 4.27, 10.75], [7.5, 0.74, 7.04], [6.27, 3.3, 10.01], [9.66, 7.86, 4.8], [4.67, 1.71, 0.35], [10.08, 1.41, 3.83], [0.64, 5.2, 4.51], [3.88, 8.86, 8.73], [8.92, 7.31, 0.37], [5.04, 8.45, 0.32], [10.78, 2.06, 9.1], [4.49, 1.62, 5.84], [6.28, 3.22, 4.24], [3.32, 6.33, 0.27], [5.52, 9.69, 6.71], [10.53, 9.2, 9.25], [9.19, 4.46, 5.35], [7.2, 8.84, 4.85], [9.5, 6.62, 8.83], [6.34, 3.36, 1.64], [7.34, 1.36, 0.46], [0.94, 2.01, 2.08], [2.8, 0.09, 1.8], [9.73, 4.04, 2.46], [2.03, 1.73, 10.44], [5.2, 6.33, 6.59], [3.37, 5.25, 5.01], [3.34, 8.74, 2.34], [1.43, 4.95, 6.87], [10.02, 2.1, 6.09], [7.02, 5.55, 8.93], [2.1, 1.96, 7.71], [2.08, 6.59, 2.39], [0.84, 0.17, 5.12], [0.36, 8.69, 6.77]], "Si": [[2.0, 5.69, 0.99], [8.53, 0.36, 0.03], [6.61, 7.57, 4.0], [4.13, 6.66, 5.46], [8.74, 8.99, 5.4], [1.75, 8.18, 2.24], [4.2, 10.0, 7.62], [1.91, 4.62, 5.33], [3.73, 10.3, 2.88], [6.12, 2.39, 0.34], [1.85, 5.24, 8.47], [1.38, 2.33, 9.08], [7.97, 6.82, 8.4], [10.34, 9.52, 7.7], [10.29, 0.65, 5.35], [5.36, 3.61, 2.97], [7.59, 4.12, 9.54]], "Zr": [[9.19, 1.67, 7.92], [7.17, 8.49, 0.31], [4.72, 6.94, 1.73], [10.42, 3.46, 4.21], [10.71, 7.43, 10.34], [6.88, 10.3, 8.32], [2.61, 1.34, 5.89], [2.81, 2.2, 1.39], [1.78, 9.25, 5.43]]}}, "density": {"method": "The volume that VASP's r²SCAN+rVV10 gave after the learned potential's quench.", "known_error": "It was 4% from the measured density (root mean square) in 45 oxide glasses and dense films.", "g_per_cm3": 4.26}, "thermal_conductivity": {"method": "Calculated by the harmonic theory of Allen and Feldman, in r²SCAN+rVV10 without spin, by our plane-wave PAW DFT code. That relaxed the cell's atoms again at its volume, to 0.003 eV/Å, and found its force constants by perturbation theory, at 500 eV and Γ. They were interpolated to 4×4×4 wavevectors, with the long-ranged forces of the Born charges. A mode's diffusivity sums its couplings to the others by the heat flux, and we gave that sum's delta function a Gaussian's standard deviation of 1.3 meV, which is four spacings of the lower half of the modes. The modes have Bose–Einstein statistics, and the structure is frozen at every temperature. Anharmonicity, the long free paths of sound waves, any electrons' heat and a film's interfaces are left out.", "known_error": "It usually reads low, and it failed its check on films. For about 55 bulk oxide glasses at room temperature, it gave a median 0.8 of the measured value, and 0.65 to 1.1 for eight in ten. About a quarter of those were measured as diffusivities, which we multiplied by our own heat capacities. For 19 oxide and nitride films the median was 0.8 too, but that range was 0.5 to 1.6, and it predicted the changes between one laboratory's films no better than assuming none. In–Zn and In–Ga–Zn oxides read 0.45 to 0.75, and no oxide of Hf or Zr could be checked. Other temperatures are nearly unchecked, and the cold values can be much lower still, as Si₃N₄'s was at 100 K.", "at_300_k_w_per_m_k": 0.672, "along_x_y_and_z_at_300_k_w_per_m_k": [0.657, 0.718, 0.642], "by_temperature_w_per_m_k": {"100 K": 0.343, "150 K": 0.471, "200 K": 0.56, "250 K": 0.625, "300 K": 0.672, "400 K": 0.736, "500 K": 0.775, "600 K": 0.8}}, "dielectric_response": {"method": "Perturbation theory in r²SCAN+rVV10 by our DFT code, on a shifted 2×2×2 mesh, with the ions' part from the harmonic modes at Γ. One soft mode can dominate that part in a cell.", "known_error": "These weren't themselves checked against measurements. In 356 oxide cells both constants were a median 2% above those of a method in VASP, whose static constant erred by about 25% against measured oxides. That one was 1.6 to 1.8 times too high for five of nine films with much La or Zr, and only 0.4 to 0.6 of the four highest measured constants, those of Nb₂O₅, SrTa₂O₆, LaLuO₃ and a bismuth borate.", "electronic_dielectric_constant": 3.31, "static_dielectric_constant": 12.5, "mean_born_charges_e": {"La": 4.06, "O": -2.08, "Si": 3.38, "Zr": 4.82}}, "run_times": ["r²SCAN+rVV10 relaxation, perturbation theory with a field and Allen–Feldman sums in our DFT code (98 atoms): 532 s on 16 vCPUs (AMD EPYC)."]}